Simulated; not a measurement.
{"series": "The residual resistivity of CuAl2 (θ phase) with P on sites of Al", "what_changes": "their number", "about": "These values are gathered from the members' own records, and the series may have further members that aren't given here. A pair of members is compared in the methods that have both. The methods disagree on it if two put it in opposite orders, each by more than any stated margin, and it's otherwise too close to tell if one is within that margin. Signs are counted likewise. A percentage is null where the mean size is within the margin. Agreement between methods doesn't show that they're right.", "quantities": [{"quantity": "the residual resistivity, in µΩ·cm", "methods_and_checks": ["The Kubo–Greenwood formula on plane-wave DFT in VASP, with our own extrapolation from an added scattering rate η to none, in three random supercells of about 200 sites, with their atoms at rest after relaxations by a learned potential and then PBEsol. The cells' scatter leaves a value unsure by several per cent or more, in all the methods alike, so close members' order is unsure. We didn't calculate whether a crystal would hold so much disorder. We compared about 680 of our results with about 3 defects for each 100 sites, in PBEsol, with the dilute limit by another method and program, which they needn't match exactly. In hosts with ample carriers, about 530 defects with no spin gave a median of 0.99 times that limit, with four fifths between 0.78 and 1.22 times, and all between 0.3 and 2.5. Another 70 weak scatterers, whose limit is under 5 µΩ·cm, gave 0.8 to 2.3 times, and 34 that were run with spin 0.2 to 1.9. In semimetals and other hosts with few carriers, 46 gave 0.1 to 3.3 times. That leaves out the cases that we call unresolved and ten whose guests lay in another place, and no larger amount was compared. The functionals share these errors, so their spread is no bound on them. This method narrowly passed its lab check on crystals. r²SCAN (or PBEsol, for three with moments) was off by a factor of 1.32 on average, where our limit for passing is 1.35, against the measured residual resistivities of 21 crystals with 2 to 26% of vacancies or solutes. It gave 0.6 to 1.3 times the measured value, but 3.5 times for one nitride whose perfect crystal is unstable. It put in the right order all ten pairs that differ only in amount, and whose measured values differ by over 20%. None had interstitials or exchanged atoms, and none was of NiAl, TiN, Ru, Mo, Rh or Ir."], "members": [{"member": "2.9 for each 100 of all its sites, which is 4% of its Al sites", "r²SCAN": 12.1, "PBEsol": 10.8, "LDA": 10.5}, {"member": "6.2 for each 100 of all its sites, which is 9% of its Al sites", "r²SCAN": 27.8, "PBEsol": 25.4, "LDA": 25.0}, {"member": "11.9 for each 100 of all its sites, which is 18% of its Al sites", "note": "In the relaxation up to 15 of a cell's atoms on sites moved by over 0.6 Å, so many of its defects may have changed their form, and the name says only how they began. A relaxation stopped early, with forces of up to 0.26 eV/Å and pressures of up to 0.4 GPa.", "r²SCAN": 67.3, "PBEsol": 61.1, "LDA": 60.2}], "agreement": {"margin": 2.0, "all methods": {"on_each_member's_sign": {"agree": 3, "disagree": 0}, "on_each_pair's_order": {"agree": 3, "disagree": 0}}, "PBEsol against r²SCAN": {"on_each_member's_sign": {"agree": 3, "disagree": 0}, "on_each_pair's_order": {"agree": 3, "disagree": 0}, "mean_difference": -3.3, "mean_absolute_difference_as_percent_of_the_mean_size": 9.2, "mean_absolute_difference_in_changes_between_members_as_percent_of_their_mean_size": 8.9}, "LDA against r²SCAN": {"on_each_member's_sign": {"agree": 3, "disagree": 0}, "on_each_pair's_order": {"agree": 3, "disagree": 0}, "mean_difference": -3.83, "mean_absolute_difference_as_percent_of_the_mean_size": 10.7, "mean_absolute_difference_in_changes_between_members_as_percent_of_their_mean_size": 10.0}}}]}